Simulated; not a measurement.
{"subject": "Diffusion of one Ta adatom on W(211)", "series": ["Adatoms on W(211), in which the adatom changes", "Ta adatoms on metals' bcc (211) faces, in which the substrate's metal changes"], "substrate": "The cell has W₈₄ and one adatom, in 10.93 × 13.38 Å at 90°, and is 23.1 Å high. It was cut from the bcc crystal (a = 3.154 Å in PBEsol), with close-packed rows along x, and its lowest 36 atoms are held. The clean slab was relaxed in each semilocal method, also from one random shake, which found nothing lower by over 0.02 eV. No other reconstruction was tried, whatever the real face does.", "method": {"PBEsol": "Plane-wave PAW in the DFT code, with a cutoff of 420 eV (the middle of a smooth one), 3 × 3 k-points centred on Γ, Gaussian smearing of 0.15 eV extrapolated to zero, and a dipole correction. Sites and saddles were run without spin, unless a test of each found a lower magnetic state. Each site and saddle is converged to 0.03 eV/Å on DFT's own forces, and each saddle's DFT curvature along its path is negative or nearly zero, unless a doubt says otherwise. Forces had an SCF tolerance of 1e-6 eV an atom, which is looser than the default. Each energy had the default, and the program's search for lower electronic states. In a magnetic slab that search keeps the order of the slab's moments.", "r²SCAN+rVV10": "Converged in the same way at its own lattice constant (+0.2%), with a cutoff of 450 eV. Its points began at PBEsol's, and it had no search of its own for other sites or paths.", "RPBE": "Converged in the same way at its own lattice constant (+1.4%), with a cutoff of 420 eV. Its points began at PBEsol's, and it had no search of its own for other sites or paths.", "search": "The learned potential PET-MAD-S v1.6.0 and then PET-OMAD-S v1.0.0, corrected to this case's 27 PBEsol points, proposed the structures. From 9 unlike places it found 1 site and traced 2 paths between sites, and 4 exchanges with one surface atom, of which DFT followed the lowest if it came within about 0.6 eV of the hops. Every energy here is DFT's, but which sites a saddle joins, and the stability of each point in other directions, rest on that corrected potential.", "left_out": "The energies have no zero-point or thermal part, and no spin–orbit coupling. The cell is neutral, and the surface has no defects but those named."}, "known_errors": ["Against 87 measured barriers on flat faces, mostly of metals, r²SCAN+rVV10's median error is 26% (0.08 eV), more often too high than too low, which misses our mark of 20%. Between cases that share an adatom or a substrate and differ by over 0.1 eV, it has the right order in 169 of 186 pairs, with a mean error of 47% of the mean difference. The measurements have errors too, and those of different laboratories sometimes differ severalfold. On the 67 that all three have, the median errors are 25% in r²SCAN+rVV10, 26% in PBEsol and 19% in RPBE.", "Against 26 measured adsorption energies of metal atoms, nearly all on metals, r²SCAN+rVV10's median error is 26% (0.53 eV; always guessing the measured median gives 15%), and it binds too strongly in 21. That misses our mark of 10%.", "A harder search from other starts, begun on another potential, was made for 24 random cases of this sort. It changed none of 31 barriers by over 0.03 eV, and 2 more had a value in only one of the searches. Rearranged structures are only met by chance, and it met one over 0.1 eV below the usual search's lowest in 1 of those cases. In one its lowest site was 1.6 eV (20%) higher.", "In 15 random cases on flat metals, two more layers with a finer k-mesh and more vacuum changed barriers by a mean of 0.01 eV (2% of their mean size) and at most 0.03 eV, and adsorption energies by a mean of 0.04 eV (1% or less of their mean size) and at most 0.14 eV. In 1 case the larger cell gave no barrier. In one more the two cells' lowest sites were unlike structures, 2.8 eV apart.", "In 11 random cases on flat metals, a wider cell changed barriers by a mean of 0.01 eV (3% of their mean size) and at most 0.07 eV, and adsorption energies by a mean of 0.04 eV (1% of their mean size) and at most 0.11 eV. In one more the two cells' lowest sites were unlike structures, 1.1 eV apart."], "meanings": "An adsorption energy is from the clean slab and the free atom, and is negative where the atom binds. A barrier for hopping is the highest saddle on the lowest route that was found from the adatom's lowest site to a copy of it, less that site's energy. A structure counts as rearranged, and not as a site, if an atom of the slab has left its place, or if the adatom lies over 2 Å below where it would touch the slab from above (by covalent radii). In an exchange the adatom takes a surface atom's place, and that atom becomes the adatom. Its barrier also counts from the lowest site.", "doubts": ["Some of these results are doubtful; see the notes after them."], "energies_eV": {"barrier for hopping, in the easiest direction": {"PBEsol": 0.705, "r²SCAN+rVV10": 0.716, "RPBE": 0.684}, "barrier for hopping, in any other direction": {"PBEsol": 3.274, "r²SCAN+rVV10": 3.241, "RPBE": 2.996}, "barrier for exchange with a surface atom": {"PBEsol": 1.981, "r²SCAN+rVV10": 2.08, "RPBE": 1.911}, "adsorption energy": {"PBEsol": -8.689, "r²SCAN+rVV10": -8.058, "RPBE": -7.275}}, "agreement_between_methods": ["The barrier for hopping spans 0.032 eV among these 3 methods, or 5% of their mean size.", "The adsorption energy spans 1.414 eV among these 3 methods, or 18% of their mean size.", "Of the easiest hop and exchange, the easiest hop is lower in PBEsol, r²SCAN+rVV10 and RPBE.", "They agree on the sign of each energy that more than one of them gives."], "rates_per_second": {"about": "At 25, 100, 250 and 400 °C, for crossing one copy of that saddle from the site that its barrier counts from, by transition-state theory with no tunnelling or recrossing. Every method takes PBEsol's prefactors, which treat the adatom alone, on a held slab, as a quantum harmonic oscillator. The prefactors haven't been checked against measurements, and an error of 0.1 eV in a barrier changes a rate 49-fold at 25 °C and 5.6-fold at 400 °C.", "hopping, in the easiest direction": {"prefactor": "1.9e12, 1.9e12, 1.9e12, 1.9e12 (from vibrations of 2.0, 3.1 and 4.8 THz at the site, and 3.0 and 5.0 THz across the saddle)", "PBEsol": "2.3e0, 5.8e2, 3.1e5, 1.0e7", "r²SCAN+rVV10": "1.5e0, 4.1e2, 2.4e5, 8.4e6", "RPBE": "5.3e0, 1.1e3, 5.0e5, 1.5e7", "fastest_over_slowest": "3.5, 2.7, 2, 1.7"}, "hopping, in any other direction": {"prefactor": "2.5e12, 2.5e12, 2.5e12, 2.5e12 (from vibrations of 2.0, 3.1 and 4.8 THz at the site, and 2.5 and 4.6 THz across the saddle)", "PBEsol": "1.1e-43, 1.5e-32, 7.2e-20, 7.7e-13", "r²SCAN+rVV10": "4.1e-43, 4.2e-32, 1.5e-19, 1.4e-12", "RPBE": "5.7e-39, 8.6e-29, 3.4e-17, 9.3e-11", "fastest_over_slowest": "5.0e4, 5.7e3, 4.8e2, 1.2e2"}, "exchange with a surface atom": {"prefactor": "1.9e12, 1.9e12, 1.9e12, 1.9e12 (assumed to be that for hopping in the easiest direction, so these rates may be tenfold off or more)", "PBEsol": "6.3e-22, 3.4e-15, 1.6e-7, 2.9e-3", "r²SCAN+rVV10": "1.3e-23, 1.6e-16, 1.8e-8, 5.2e-4", "RPBE": "9.7e-21, 3.0e-14, 7.5e-7, 9.5e-3", "fastest_over_slowest": "7.2e2, 1.9e2, 42, 18"}}, "routes_in_PBEsol": {"barrier for hopping, in the easiest direction": "The route runs along the close-packed rows. On the corrected potential the route has 1 move, of 2.7 Å, and advances by (-2.7, 0.0) Å.", "barrier for hopping, in any other direction": "The route runs across the close-packed rows. On the corrected potential the route has 1 move, of 4.5 Å, and advances by (0.0, -4.5) Å.", "barrier for exchange with a surface atom": "On the corrected potential the W atom that is pushed out ends 5.2 Å from where the adatom was, across the close-packed rows."}, "sites_and_saddles_in_PBEsol": {"lowest site": {"nearest_neighbours_A": "1 W at 2.52, 2 W at 2.68, 1 W at 2.94", "height_over_the_clean_slab's_outermost_atom_A": 1.18, "most_displaced_atom_of_the_slab": "W, by 0.11 Å", "adatom's_Bader_charge_e": 0.3, "adatom's_Hirshfeld_moment_muB": 0.0, "change_in_the_work_function_eV": -0.15, "atoms_around_the_adatom_A": "Ta 0.00 0.00 0.00; W 0.84 0.00 -2.38; W -0.96 2.23 -1.13; W -0.96 -2.23 -1.13; W -1.93 0.00 -2.22; W 1.75 2.20 -1.15; W 1.75 -2.20 -1.15"}, "saddle of the hop in the easiest direction": {"energy_over_the_lowest_site_eV": 0.705, "nearest_neighbours_A": "1 W at 2.46, 2 W at 2.62", "height_over_the_clean_slab's_outermost_atom_A": 1.16, "most_displaced_atom_of_the_slab": "W, by 0.18 Å", "adatom's_Bader_charge_e": 0.29, "adatom's_Hirshfeld_moment_muB": 0.0, "change_in_the_work_function_eV": -0.09, "adatom's_rough_share_of_the_motion_along_the_path": 0.94, "atoms_around_the_adatom_A": "Ta 0.00 0.00 0.00; W -0.40 0.00 -2.43; W 0.59 2.30 -1.11; W 0.59 -2.30 -1.11; W 2.32 0.00 -2.19; W -2.12 -2.22 -1.13; W -2.12 2.22 -1.13; W -3.13 0.00 -2.22; W 3.29 2.23 -1.13; W 3.29 -2.23 -1.13"}, "saddle of the hop in another direction": {"energy_over_the_lowest_site_eV": 3.274, "nearest_neighbours_A": "1 W at 2.44, 1 W at 2.47", "height_over_the_clean_slab's_outermost_atom_A": 1.97, "most_displaced_atom_of_the_slab": "W, by 0.09 Å", "adatom's_Bader_charge_e": 0.2, "adatom's_Hirshfeld_moment_muB": 0.0, "change_in_the_work_function_eV": -0.27, "adatom's_rough_share_of_the_motion_along_the_path": 0.95, "atoms_around_the_adatom_A": "Ta 0.00 0.00 0.00; W 1.40 0.00 -1.99; W -1.50 0.00 -1.96; W 0.31 -2.24 -3.05; W 0.31 2.25 -3.05; W -0.57 0.00 -4.39"}, "saddle of the exchange": {"energy_over_the_lowest_site_eV": 1.981, "nearest_neighbours_A": "1 W at 2.48, 1 W at 2.59, 1 W at 2.63, 1 W at 2.92", "height_over_the_clean_slab's_outermost_atom_A": 0.9, "most_displaced_atom_of_the_slab": "W, by 1.06 Å, with its neighbours 1 W at 2.45, 1 Ta at 2.48, 1 W at 2.77, 1 W at 2.81 Å", "adatom's_Bader_charge_e": 0.35, "adatom's_Hirshfeld_moment_muB": 0.0, "change_in_the_work_function_eV": -0.12, "adatom's_rough_share_of_the_motion_along_the_path": 0.31, "atoms_around_the_adatom_A": "Ta 0.00 0.00 0.00; W -0.36 -2.43 -0.34; W -1.41 0.75 -2.05; W 1.43 0.72 -2.08; W 2.34 -1.50 -0.91; W -0.37 2.90 -0.88; W -2.96 -1.54 -0.91; W 0.40 -1.54 -3.19; W 2.34 2.91 -0.90"}, "end of the exchange": {"energy_over_the_lowest_site_eV": 0.006, "nearest_neighbours_A": "1 W at 2.68, 1 W at 2.74, 1 W at 2.75, 1 W at 2.77, 1 W at 2.79, 1 W at 2.97, 2 W at 3.10, 1 W at 3.16", "height_over_the_clean_slab's_outermost_atom_A": 0.15, "most_displaced_atom_of_the_slab": "W, by 3.05 Å, with its neighbours 1 W at 2.42, 1 W at 2.63, 1 W at 2.64, 1 W at 2.92, 1 Ta at 2.97 Å", "place": "in the place of the atom that it pushed out", "adatom's_Bader_charge_e": 0.54, "adatom's_Hirshfeld_moment_muB": 0.0, "change_in_the_work_function_eV": -0.08, "atoms_around_the_adatom_A": "Ta 0.00 0.00 0.00; W 0.84 0.02 -2.55; W -2.73 -0.01 -0.09; W -0.93 -2.21 -1.35; W -0.98 2.27 -1.25; W 2.78 0.03 -0.15; W -1.72 -2.22 0.94; W 1.75 2.24 -1.23; W 1.79 -2.20 -1.25; W -1.89 0.03 -2.53"}}, "clean_surface": {"work_function_eV": {"PBEsol": 4.35, "r²SCAN+rVV10": 4.4, "RPBE": 4.12}, "top_layer's_d_band_centre_from_the_Fermi_level_eV": {"PBEsol": {"W": -0.02}}, "largest_Hirshfeld_moment_of_an_atom_muB": {"PBEsol": 0.0, "r²SCAN+rVV10": 0.44, "RPBE": 0.0}}, "free_atom": {"moment_muB": {"PBEsol": 3.0, "r²SCAN+rVV10": 3.0, "RPBE": 3.0}}, "notes_on_the_results": {"doubts": ["For the lowest site, saddle of the exchange and clean slab, the program warned in r²SCAN+rVV10 that it couldn't confirm the electronic state as the lowest.", "The clean slab is magnetic in r²SCAN+rVV10 (up to 0.44 μB on an atom), but not in PBEsol and RPBE. That magnetism may be an error of the functional, which its values then carry."]}, "run_times": ["r²SCAN+rVV10 relaxation of a bulk metal in the DFT code (1 atoms): 9 s on 8 vCPUs (AMD EPYC).", "r²SCAN+rVV10 relaxation of a clean slab (84 atoms): 4,214 s on 16 vCPUs (AMD EPYC).", "PBEsol relaxation of a bulk metal in the DFT code (1 atoms): 8 s on 8 vCPUs (AMD EPYC).", "PBEsol relaxation of a clean slab, 2 runs (84 atoms): 179 to 301 s each on 16 vCPUs (AMD EPYC).", "search for sites and paths on the learned potential PET-MAD-S v1.6.0 (85 atoms): 205 s on 8 vCPUs (Intel Xeon).", "PBEsol single points that steer the search in the DFT code, 6 runs (85 atoms): 10 to 19 s each on one H100.", "search for sites and paths on the learned potential PET-OMAD-S v1.0.0, corrected to the DFT points so far, 3 runs (85 atoms): 208 to 261 s each on 8 vCPUs (AMD EPYC, Intel Xeon).", "PBEsol points that settle a minimum, and its search for lower states, in the DFT code, 2 runs (85 atoms): 35 s each on one H100.", "PBEsol points that settle a saddle, and its search for lower states, in the DFT code, 3 runs (85 atoms): 38 to 72 s each on one H100.", "PBEsol single point of a clean slab, with the search for lower states, in the DFT code (84 atoms): 324 s on 16 vCPUs (AMD EPYC).", "PBEsol states of a free atom in the DFT code (1 atoms): 16 s on 8 vCPUs (AMD EPYC).", "PBEsol single points for the adatom's vibrations in the DFT code, 3 runs (85 atoms): 22 to 32 s each on one H100.", "r²SCAN+rVV10 single point of a clean slab, with the search for lower states, in the DFT code (84 atoms): 3,521 s on 16 vCPUs (AMD EPYC).", "r²SCAN+rVV10 states of a free atom in the DFT code (1 atoms): 49 s on 8 vCPUs (AMD EPYC).", "r²SCAN+rVV10 points that settle a minimum, and its search for lower states, in the DFT code (85 atoms): 171 s on one H100.", "r²SCAN+rVV10 points that settle a saddle, and its search for lower states, in the DFT code, 3 runs (85 atoms): 173 to 203 s each on one H100.", "RPBE relaxation of a bulk metal in the DFT code (1 atoms): 7 s on 8 vCPUs (AMD EPYC).", "RPBE relaxation of a clean slab, 2 runs (84 atoms): 270 to 388 s each on 16 vCPUs (AMD EPYC).", "RPBE single point of a clean slab, with the search for lower states, in the DFT code (84 atoms): 469 s on 16 vCPUs (AMD EPYC).", "RPBE states of a free atom in the DFT code (1 atoms): 17 s on 8 vCPUs (AMD EPYC).", "RPBE points that settle a minimum, and its search for lower states, in the DFT code (85 atoms): 41 s on one H100.", "RPBE points that settle a saddle, and its search for lower states, in the DFT code, 3 runs (85 atoms): 38 to 63 s each on one H100."]}